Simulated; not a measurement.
{"formula": "LaPd2O4", "space_group": "I4_1/a", "property": "magnetic ground state among collinear orders", "method": {"name": "r²SCAN", "program": "dft", "known_error": "On oxides and halides that come out as metals without a U in our tests, it told rightly whether a magnet has a net moment or is an antiferromagnet in 25 of 44, and gave moments to 32 of 38 that have no magnetic order."}, "notes": ["The moments are spins alone, and a site's is that within a sphere whose radius is about 0.4 of its atom's shortest bond.", "Without a U, r²SCAN can turn an insulating oxide or halide with moments into a metal.", "r²SCAN can give a metal moments that are too large, or that the real one lacks, and can choose the wrong order."], "caution": "Some of these results are doubtful; see the notes after them.", "values": {"magnetic_order": "ferromagnetic", "kind_of_order_is_decided_in_this_method": false, "net_moment_μB_per_formula_unit": 0.46, "magnetisation_T": 0.06, "site_moments_μB": {"Pd": 0.13, "O": 0.04}, "spin_polarisation_at_fermi_level_percent": -27, "list_of_orders": [{"order": "parallel spins", "energy_meV_per_magnetic_atom": 0}, {"order": "no moments", "energy_meV_per_magnetic_atom": 7.8}]}, "structure": {"origin_choice": 2, "cell": {"a": 5.942, "c": 10.296}, "sites": [["La", "4a", 0, 0.25, 0.125], ["Pd", "8d", 0, 0, 0.5], ["O", "16f", 0.1496, 0.0432, 0.3265]], "relaxed_in": "r²SCAN", "starting_structure": "a calculated one from the Materials Project"}, "ground_state": {"method": "r²SCAN", "program": "dft", "energy_above_hull_meV_per_atom": 0}, "notes_on_the_results": {"notes": ["By their coarse meshes of k-points, the list's energies can be several meV off.", "The polarisation is averaged over about 0.1 eV, and is negative since it favours the minority spin.", "The magnetic order is undecided, since the lowest states are too close to rank with confidence. One of them has no moments, and the values are for another.", "This is the lowest state found from eight collinear starts. The list's distances and energies, per Pd, are from rougher runs with fewer k-points, on the structure relaxed from parallel spins. With the full k-points, and relaxed only where that promised a gain, the best other state lies 3.7 meV per Pd higher."]}}